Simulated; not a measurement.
{"film": "amorphous In–Ga–Zn oxide (In:Ga:Zn = 10:1:1)", "defect": "one added H", "method": "Plane-wave PAW DFT in VASP 6.6.1, with the potentials In_d, Ga_d_GW, Zn, O and H, at 450 eV, in a periodic amorphous cell of about 72 metal atoms, made self-consistent at the one k-point (¼, ¼, ¼). Each run begins with a rough one in PBEsol, which in a charged cell gives a BRMIX warning, as it starts from neutral atoms. Every run is a single point at a structure that r²SCAN relaxed in our DFT code, in a cell that a learned potential had quenched. A defect's structure is a minimum from a search about one site. It needn't be the lowest there, nor its charge the stable one. The cell has one defect for about 100 O, and a uniform background cancels any charge. Its O are matched to the perfect film's by the least movement, which also names any vacant site, and a distance from the defect is from the nearest of that site and its H. r²SCAN and LAK are meta-GGAs, and HSE06 is a screened hybrid. A shift is a core electron's binding energy, as XPS sees it, less its element's mean in the perfect cell. An initial-state shift has no hole, and is that of the depth of r²SCAN's 1s level, for the metals too. A shift with the hole comes from the cost in total energy of taking an electron from one atom's O 1s, In 3d, Ga 2p or Zn 2p shell and out of the cell, while the valence electrons relax, without spin, and the atoms and the other core electrons are held. That cost less the 1s level's depth is set against its mean over eight O, or two atoms of that metal, drawn at random from the perfect cell, and the difference is added to the initial-state shift. A defect's cell is aligned with the perfect one on the levels of the half of the atoms that lie furthest from the defect. The atoms described are any hydroxyl's O, the nearest metal to any H on metal and, where electrons are trapped, the nearby metal or pair of metals whose spheres gain most s electrons in r²SCAN. Beside an H, those must also match the metals that hold the electrons in our DFT code. If that leaves no O or no metal, the most changed one is added, which is that within 4 Å whose 1s level the defect moves most, up or down. In, Ga and Zn count as bonded to O within 2.65, 2.35 and 2.5 Å, and to H within 2.45, 2.2 and 2.25, and H to O within 1.3.", "film's_making": "The film is modelled by 7 cubic, periodic and stoichiometric cells of 177 atoms, with no surface and no hydrogen of their own. A learned potential cooled each from a melt, at 30 K/ps from 1,900 to 700 K, at no pressure. Most compositions were cooled more slowly, but those like this one then tend to crystallise. 1 more of this film's cells was dropped for beginning to crystallise. r²SCAN relaxed the cells to zero pressure, though a cube keeps a shear stress of about 1 GPa, and aged them: it put a vacancy (neutral, and +2) or a proton at each O, or a hydride beside each metal atom, relaxed, undid that and relaxed again, and kept any form that was over 0.04 eV lower with no O–O or metal–metal bond. A wider search can still find lower ones. A sputtered or ALD film isn't made so, and its structure may differ.", "known_errors": "An initial-state shift can have the wrong sign beside a defect: in our first 450 or so defects, r²SCAN's hole added 0.4 to 1.0 eV at a hydroxyl, and took 0.3 to 1.0 eV from a metal with trapped electrons, 0.2 ± 0.1 from a hydride's metal and 0.1 ± 0.2 from an O beside a vacancy. Beside a charged defect that was alone, with no free carriers, the shifts would be roughly 0.2 eV higher for each positive charge and lower for each negative one, which can be 100% of them, and that isn't added. The few drawn atoms leave the zero of the shifts with a hole unsure by about 0.04 eV, or 8% of a shift of 0.5 eV. In five defects' cells, a cutoff of 600 eV or four k-points moved r²SCAN's shifts by at most 0.01 eV, or 2% of their mean size. Between gases, such shifts were within about 5% of those of PySCF with all electrons, though each metal had only two or three gases. No larger cell was tried, and no second code has repeated a film.", "lab_check": "Against hydroxyls' measured O 1s shifts in eight crystalline hydroxides and oxyhydroxides, r²SCAN's were 14% (0.16 eV) off on average, mostly too small, which passes our bar of 25%. LAK's and HSE06's were 12% off. In amorphous InGaZnO₄, ZnGa₂O₄ and ZnAl₂O₄, seven separations of O 1s from a metal's line, less the same in that metal's own oxide, were 92% (0.23 eV) off in r²SCAN, which misses that bar, though the sources themselves scatter by 0.1 to 0.3 eV. The shifts of metal–metal bonds in GaSe and InSe had the right sign and were 33% too small, but are too few for a test. No shift at a vacancy or a hydride was checked.", "series": "XPS shifts: added H atoms in amorphous In–Ga–Zn oxide (In:Ga:Zn = 10:1:1)", "cell": {"name": "cell 1, site 141", "atoms_with_no_defect": "In60 Ga6 Zn6 O105", "side_Å": 13.34, "film's_density_g/cm³": 6.57}, "charge": "−1", "hydrogen_is": "a hydroxyl", "atoms_within_4_Å_of_the_defect_or_described_below,_by_their_numbers_in_this_cell,_xyz_in_Å": "H 177: 0.00 0.00 0.00; O 142: 0.65 0.69 0.27; O 119: -1.57 -1.05 -0.02; In 8: -0.49 0.73 2.28; In 24: -0.01 -2.28 -0.93; In 21: 0.15 2.42 -1.06; O 144: 0.64 -2.41 1.14; O 97: 1.94 -1.61 -1.36; In 46: 2.75 0.38 -0.82; O 126: 1.42 1.28 -2.31; O 80: -1.72 1.65 -1.90; In 30: -2.63 -0.31 -1.68; O 141: -0.94 -1.29 -2.75; O 90: 1.34 0.62 3.25; In 39: 0.44 0.03 -3.67; O 78: 1.90 3.21 -0.17; In 42: 2.63 -2.61 0.81; O 172: -1.25 3.60 0.07; O 155: -1.79 -0.64 3.35; In 1: -2.75 -2.79 0.64", "about_this_form": ["In r²SCAN this form's highest filled level lies over the conduction edge or within 0.3 eV of it, so in a larger cell the band may take its electrons.", "Its H is bonded as at charge +1, and metals nearby trap the two further electrons. Except in Ga-rich films with no In, such forms nearly always lie over their site's form at +1 in HSE06, even with the Fermi level at the conduction edge."], "atoms": [{"line": "O 1s of atom 142", "is": "a hydroxyl's O", "neighbours_(and_how_many_O_each_metal_has)": "In at 2.24 Å (6 O), In at 2.32 Å (3 O), In at 2.38 Å (6 O); H at 0.984 Å", "from_the_defect_Å": 0.98, "in_the_perfect_film": "In at 2.07 Å (5 O), In at 2.11 Å (6 O), In at 2.18 Å (6 O)", "moved_from_there_Å": 0.22, "initial-state_shift_in_r²SCAN_eV": 0.86, "of_which_the_change_from_the_perfect_film_eV": 1.29, "shift_with_the_hole_eV": {"r²SCAN": 1.23, "LAK": 1.34, "HSE06": 1.15}}, {"line": "In 3d of atom 8", "is": "a metal with a share of the trapped electrons", "neighbours": "O at 2.07, 2.17 and 2.32 Å; nearest metal Zn at 2.65 Å", "from_the_defect_Å": 2.45, "in_the_perfect_film": "O at 2.07, 2.12, 2.15, 2.22 and 2.28 Å; nearest metal Ga at 3.04 Å", "moved_from_there_Å": 1.18, "s_electrons_gained_in_r²SCAN": 0.22, "initial-state_shift_in_r²SCAN_eV": 0.31, "of_which_the_change_from_the_perfect_film_eV": 0.12, "shift_with_the_hole_eV": {"r²SCAN": -0.46, "LAK": -0.5, "HSE06": -0.58}}], "other_atoms_within_4_Å": {"columns": "the atom (and its neighbours), its distance from the defect in Å, its initial-state shift in r²SCAN, and the change in that from the perfect film, in eV", "rows": ["O 119 (In3, was In4) 1.88 -0.42 -0.41", "In 24 (6 O) 2.46 -0.34 -0.28", "In 21 (6 O) 2.65 0.02 0.29", "O 144 (In3, was In4) 2.74 -0.82 -0.65", "O 97 (In4) 2.86 -0.39 -0.06", "In 46 (6 O) 2.89 0.28 0.26", "O 126 (In4) 3.00 0.15 0.19", "O 80 (In4) 3.05 0.40 0.01", "In 30 (6 O) 3.14 -0.33 -0.19", "O 141 (In4) 3.18 0.43 -0.17", "O 90 (In3) 3.57 -0.32 0.12", "In 39 (5 O) 3.70 0.11 0.02", "O 78 (In2Ga) 3.73 0.41 0.25", "In 42 (6 O) 3.80 0.00 -0.03", "O 172 (In3Zn) 3.81 0.20 -0.11", "O 155 (In2Ga) 3.85 0.32 -0.18", "In 1 (6 O) 3.97 -0.23 -0.06"]}, "initial-state_shifts_in_r²SCAN_of_the_cell's_104_O_other_than_a_hydroxyl's": {"mean_change_from_the_perfect_film_of_the_10_within_4_Å_eV": -0.1, "greatest_eV": {"here": 0.8, "at_the_same_sites_in_the_perfect_film": 0.82}, "number_over_+0.8_eV": {"here": 0, "at_the_same_sites_in_the_perfect_film": 1}}, "rough_addition_to_the_shifts_beside_the_defect_if_it_were_alone,_with_no_background_or_free_carriers,_as_a_point_charge_in_the_film's_calculated_static_permittivity_eV": -0.17, "mean_seconds_for_one_hole_on_16_vCPUs,_with_the_last_two_starting_from_r²SCAN's_orbitals": {"the start in PBEsol": 346, "r²SCAN": 546, "LAK": 655, "HSE06": 3652}, "run_times": ["r²SCAN ground state, with core levels and field gradients, in VASP, 2 runs (177 to 178 atoms): 679 to 693 s each on 16 vCPUs (AMD EPYC).", "single points with a core hole in r²SCAN, then LAK, then HSE06, in VASP, 2 runs (178 atoms): 4,833 to 5,571 s each on 16 vCPUs (AMD EPYC, Intel Xeon).", "LAK ground state, with core levels and field gradients, in VASP (178 atoms): 761 s on 16 vCPUs (AMD EPYC).", "HSE06 ground state, with core levels and field gradients, in VASP (178 atoms): 4,184 s on 16 vCPUs (Intel Xeon)."]}